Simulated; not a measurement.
{"formula": "Yb2O2(CO3)", "space_group": "Cmcm", "property": "relaxed structure and formation energy", "method": {"name": "r²SCAN", "program": "our DFT code", "known_error": "On oxides and halides in our tests, it missed measured formation enthalpies by 0.07 eV per atom and volumes by 1% on average. Its competing phases and elements may have used any of our builds. Put on one zero, their energies agreed within 0.13 meV per atom in nine of ten, but about one magnetic run in fifty ended in another state."}, "notes": ["A learned potential took the relaxation's first steps, and DFT finished it. No distortion of lower symmetry was looked for, except any that an order of spins or orbitals brings, so the crystal may be unstable against one.", "The values with spin–orbit coupling rest on a further run, with no atom moved and the spins started along c. All the others leave it out. In our tests on six compounds, our DFT code and VASP differed by 0.01 eV per atom on average in the coupling's effect on the formation energy.", "The hull is built from a list of measured and predicted phases of these elements, in the same method. Most of those were relaxed by a learned potential and then loosely by DFT, which in a few left the potential's cell as it was.", "A label such as O1 counts that element's sites, in the structure's order.", "The formation energy is relative to fcc Yb, graphite and O₂ molecules.", "r²SCAN binds trivalent Yb too weakly, by about 0.6 eV for each Yb atom beyond its usual error, and divalent YbCl₂ by 0.4, in our tests against measurement. It also puts Yb's filled 4f levels too high, which narrows the gap of a compound of divalent Yb or closes it.", "Beside the open 4f shell of trivalent Ce, Eu or Yb, the gap in r²SCAN usually opens at the 4f levels, and was 4 to 8 times too narrow in our tests on five oxides.", "r²SCAN can choose the wrong magnetic order, or give one to a crystal that really has none."], "values": {"formation_energy_eV_per_atom": -2.774, "energy_above_hull_meV_per_atom": 0, "cohesive_energy_eV_per_atom": 6.01, "band_gap_eV": 0.73, "gap_is_direct": true, "least_direct_gap_eV": 0.73, "density_g_per_cm3": 7.83, "volume_Å3_per_atom": 11.61, "magnetic_order": "antiferromagnetic", "kind_of_order_is_decided_in_this_method": true, "net_moment_μB_per_formula_unit": 0.0, "formation_energy_with_spin_orbit_eV_per_atom": -2.802, "band_gap_with_spin_orbit_eV": 0.65, "dimensions_of_bonding": 3, "is_polar": false, "nearest_neighbours_Å": {"C–O": 1.27, "Yb–O": 2.22}, "neighbours": {"Yb": "8 O at 2.22 to 2.62 Å [YbO₈ cube]", "C": "3 O (1 at 1.27 and 2 at 1.29 Å)", "O1": "1 C at 1.27 Å and 2 Yb at 2.38 Å", "O2": "4 Yb (1 at 2.22, 2 at 2.25 and 1 at 2.28 Å)", "O3": "1 C at 1.29 Å and 3 Yb (2 at 2.44 and 1 at 2.62 Å)"}, "shortest_distances_of_other_pairs_Å": {"Yb–C": 2.91, "Yb–Yb": 3.5}, "lowest_mixture_of_other_formulas": [{"formula": "Yb2O3", "space_group": "Ia-3", "share_of_atoms": 0.625, "formation_energy_eV_per_atom": -3.469, "structure_is_from": "the Materials Project"}, {"formula": "CO2", "space_group": "Pa-3", "share_of_atoms": 0.375, "formation_energy_eV_per_atom": -1.365, "structure_is_from": "the Materials Project"}], "energy_above_that_mixture_meV_per_atom": -94}, "structure": {"cell": {"a": 3.725, "b": 6.731, "c": 14.812}, "sites": [["Yb", "8f", 0, 0.1666, 0.0928], ["C", "4c", 0, 0.4251, 0.25], ["O", "4c", 0, 0.2367, 0.25], ["O", "8f", 0, 0.1635, 0.5572], ["O", "8f", 0, 0.4864, 0.673]], "relaxed_in": "r²SCAN", "before_relaxation": {"source": "a guess, made by putting other elements into another crystal's structure, and relaxing or resizing it with learned potentials", "space_group": "Cmcm", "cell": {"a": 3.706, "b": 6.713, "c": 14.825}, "sites": [["Yb", "8f", 0, 0.1667, 0.0927], ["C", "4c", 0, 0.4268, 0.25], ["O", "4c", 0, 0.2372, 0.25], ["O", "8f", 0, 0.1627, 0.5567], ["O", "8f", 0, 0.4845, 0.6726]]}}, "notes_on_the_results": {"notes": ["Through its 8 O, Yb shares edges with 9 Yb and 1 C, and corners with 1 Yb and 2 C. Through its 3 O, C shares edges with 2 Yb, and corners with 4 Yb.", "Another structure of this formula, one built by analogy with a form of Dy₂CO₅, in space group Ama2, lies 2 meV per atom above the crystal, which counts as a tie, and has nearly the same volume.", "The relaxed crystal is itself among the listed phases, one built by analogy with a form of Dy₂CO₅.", "The band gap is direct, at Γ."]}, "run_times": {"relaxation_and_ground_state": ["The learned potential PET-MAD, first guess at the structure, which DFT may not use (16 atoms): 11 s on 4 vCPUs (AMD EPYC).", "Our DFT code, r²SCAN single point, 5 runs (16 atoms): from 9 s (128 k-points, light settings) to 27 s (128 k-points, spin-polarised, light settings) on 4 vCPUs (AMD EPYC), summing to 95 s.", "Our DFT code, r²SCAN single point, 14 runs (spin-polarised): from 6 s (16 atoms, 128 k-points, light settings) to 39 s (16 atoms, 300 k-points) on 16 vCPUs, summing to 4.9 min.", "Our DFT code, r²SCAN relaxation (16 atoms, 120 k-points, spin-polarised, 9 steps): 38 s on 16 vCPUs (Intel Xeon).", "Our DFT code, r²SCAN single point with band energies, 3 runs (16 atoms, spin-polarised): from 8 s (96 k-points, bands at 8 k-points) to 37 s (300 k-points, bands at 5 k-points) on 16 vCPUs, summing to 68 s.", "Our DFT code, r²SCAN+SOC single point with band energies (16 atoms, 96 k-points, bands at 8 k-points): 33 s on 16 vCPUs (Intel Xeon).", "Together these used 2.0 vCPU-hours."]}}